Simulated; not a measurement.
{"what": "The passage of one F atom through monolayer 1H-MoS₂ with O in place of one S of the upper face.", "series": ["Non-metal atoms through monolayer 1H-MoS₂ with O in place of one S of the upper face (the atom changes)", "F atoms through openings in monolayer 1H-MoS₂ (the opening changes)", "F atoms through sheets with O in place of one chalcogen of the upper face (the sheet changes)"], "method": "Plane-wave PAW DFT in VASP 6.6.1, with Gaussian smearing of 0.01 eV, and a correction of the energy for the cell's dipole. Structures, and every value that names no other method, are from r²SCAN+rVV10 on Γ alone, at its own lattice constant. Structures, paths and vibrations are on quicker settings (450 eV, coarser grids and softer datasets), and the values under energies are single points at 500 eV. At each minimum and top the next lower total moment was tried too. So was the next higher, if the free guest and the empty sheet have that much, if moments were opposed, or if the gap for turning a spin was under 1.2 eV. Where a low-lying state had two or more unpaired electrons on separate atoms, one start with those opposed was tried as well. The values of HSE06+D3(BJ), rev-vdW-DF2, RPBE+D3(0) are single points at those structures, from r²SCAN+rVV10's lowest spin state and any of another total within 0.4 eV, and not their own minima or saddles. D3 is added by the library dftd3, with no three-body term. Each value under energies includes the change that r²SCAN+rVV10 gave on a shifted 2×2 k-mesh. The periodic cell is neutral, with one guest, and the sheet free-standing, with no substrate or field. Spin is collinear, with no spin–orbit coupling. Energies are static, with no zero-point or thermal terms, except where they say so.", "search": "The learned potential PET-MAD-S 1.6 proposed the structures: it dropped the atom on up to ten spots of each face (or of one, where they're alike) and put it at 16 random places in the sheet, all within 2.4 Å of the defect's middle, and relaxed 3 ways through, of which 2 had their minima relaxed in DFT. The minima and tops given here were then relaxed in r²SCAN+rVV10, with every atom free and the cell fixed, by our own optimiser. A hop's images were roughly relaxed across it, each with a spring to its proposed place, and its saddle was then converged with no spring. A saddle's order was tested only in the guest's own vibrations. The atom was also dropped into the widest channel in r²SCAN+rVV10 itself, and straight over the potential's best landing if that lay within the sheet and no other drop had reached it. The path is the lowest over all those hops, which may be joined through copies by symmetry. Hops that looked far lower than the highest weren't climbed. No path was tried on which the atom stays behind in place of one of the sheet's, or carries one away, so a lower route may exist.", "lab_check": "This kind missed its only measured barrier: r²SCAN+rVV10 gives 4.2 eV for H through flat graphene, four times the 1.0 eV that one lab infers for it (Sun et al., arXiv:1912.09220), perhaps of another process. H's binding to graphene is within 3% of a value inferred from its lifetime on graphite, and Si's bond in graphene's vacancy within 4% of its imaged length. Six of seven observed sites or moments are right. The exception is H on h-BN, which is seen on B in a thin film, and here rests unbonded. Nothing is checked for the chalcogenides, or for a barrier at a defect.", "known_errors": "The search can miss a lower path or minimum. Two random cases that were searched again, harder and from another seed, gave the same within 1 meV, which is too few to say how often. The cell's size is still untested for atoms. The other functionals are at the main one's lattice constant, so part of their spread is strain. In graphene and h-BN, RPBE gains about 0.8 eV for each Å by which the sheet's bonds lengthen in all, which can be most of a low barrier, and rev-vdW-DF2 a third of that. ", "definitions": "A minimum counts if the guest has pulled none of the sheet's atoms from its place and lies within 3.2 Å of the defect's axis, or else only where no other was found. A landing is the lowest such one that an atom dropped from that side relaxed into, which can lie within the sheet, or any lower one on the paths at over 2.1 Å from the middle on that side, if the way from there has the same top. A barrier is the path's top over that landing, so it leaves out the energy to get away again afterwards. The binding energy is the free atom's and the empty sheet's, less that of the deepest minimum that counts, which needn't lie on the path. A height is over the sheet's middle plane, as that lies about the atom.", "empty_sheet": {"cell": "Mo27S53O1", "lattice_constant_A": 3.176, "faces_are_alike": false, "widest_straight_channel_radius_to_the_nuclei_A": 1.78, "cell_moment_muB": 0, "gap_between_the_cells_levels_at_Γ_eV": {"r²SCAN+rVV10": 1.69, "HSE06+D3(BJ)": 2.12}, "about": "It was relaxed from the lowest form that an earlier search, in our DFT code, had found from starts near the plain cut. One whose atoms have hopped to other sites could be lower.", "largest_move_as_the_opening_relaxed_A": 0.17}, "free_atom_moment_muB": {"r²SCAN+rVV10": 1.0, "HSE06+D3(BJ)": 1.0, "rev-vdW-DF2": 1.0, "RPBE+D3(0)": 1.0}, "outcome": "In r²SCAN+rVV10 the top lies 1.7 eV over the free atom, so a landed atom leaves the sheet more easily than it passes, unless leaving has as high a barrier, which wasn't calculated.", "energies": {"barrier_from_above_eV": {"r²SCAN+rVV10": 3.12, "HSE06+D3(BJ)": 3.29, "rev-vdW-DF2": 3.03, "RPBE+D3(0)": 3.45}, "barrier_from_below_eV": {"r²SCAN+rVV10": 3.11, "HSE06+D3(BJ)": 3.27, "rev-vdW-DF2": 3.03, "RPBE+D3(0)": 3.45}, "binding_energy_eV": {"r²SCAN+rVV10": 1.39, "HSE06+D3(BJ)": 1.14, "rev-vdW-DF2": 1.72, "RPBE+D3(0)": 1.43}, "top_over_the_free_atom_eV": {"r²SCAN+rVV10": 1.74, "HSE06+D3(BJ)": 2.15, "rev-vdW-DF2": 1.31, "RPBE+D3(0)": 2.01}, "deepest_minimum_over_half_a_molecule_of_F₂_eV": {"r²SCAN+rVV10": -0.54, "HSE06+D3(BJ)": -0.38, "rev-vdW-DF2": -0.55, "RPBE+D3(0)": -0.46}, "top_over_half_a_molecule_of_F₂_eV": {"r²SCAN+rVV10": 2.58, "HSE06+D3(BJ)": 2.91, "rev-vdW-DF2": 2.49, "RPBE+D3(0)": 2.99}, "deepest_minimum_over_an_adatom_on_the_perfect_sheet_eV": {"r²SCAN+rVV10": -0.01, "HSE06+D3(BJ)": -0.01, "rev-vdW-DF2": 0.0, "RPBE+D3(0)": 0.0}, "top_over_an_adatom_on_the_perfect_sheet_eV": {"r²SCAN+rVV10": 3.12, "HSE06+D3(BJ)": 3.28, "rev-vdW-DF2": 3.04, "RPBE+D3(0)": 3.45}}, "agreement": {"barrier_from_above": "The 4 functionals span 0.42 eV (13% of r²SCAN+rVV10's value), and agree on the sign.", "binding_energy": "The 4 functionals span 0.58 eV (42% of r²SCAN+rVV10's value), and agree on the sign.", "top_over_the_free_atom": "The 4 functionals span 0.84 eV (48% of r²SCAN+rVV10's value), and agree on the sign."}, "the_guest's_vibrations_per_cm": {"about": "Harmonic, and negative where imaginary. The sheet is held still, so the top's lowest, which is taken as the one along the path, can be real. Those under about 100, or 200 for H, are within the noise.", "at_the_landing_from_above": [97, 131, 323], "at_the_top": [-156, 350, 379]}, "what_zero_point_energy_would_add_to_the_barrier_eV": 0.01, "rates": {"about": "Passages a second of an atom at the upper landing, by harmonic transition-state theory with no tunnelling: the prefactor times exp(−barrier/kT). The prefactor has only the guest's own vibrations and zero-point energy, with the sheet held still and soft or imaginary modes taken as at least 50 cm⁻¹, so it's rough, by a factor of ten or more. It leaves out getting away on the far side, and the atom's leaving, pairing or etching the sheet by easier ways.", "at_25_C": {"log10_of_the_prefactor_per_s": 11.9, "log10_of_the_rate_per_s": {"r²SCAN+rVV10": -40.8, "HSE06+D3(BJ)": -43.7, "rev-vdW-DF2": -39.3, "RPBE+D3(0)": -46.4}, "spread_in_decades": 7.1}, "at_400_C": {"log10_of_the_prefactor_per_s": 12.0, "log10_of_the_rate_per_s": {"r²SCAN+rVV10": -11.4, "HSE06+D3(BJ)": -12.7, "rev-vdW-DF2": -10.7, "RPBE+D3(0)": -13.9}, "spread_in_decades": 3.1}}, "landing_from_above": {"height_A": 3.12, "nearest_neighbours_A": {"S": [1.79]}, "moment_in_the_guest's_paw_sphere_muB": 0.23, "guest_bader_charge_e": -0.54, "largest_move_of_a_sheet_atom_A": 0.05, "cell_moment_muB": {"r²SCAN+rVV10": 1.0, "HSE06+D3(BJ)": 1.0, "rev-vdW-DF2": 1.0, "RPBE+D3(0)": 1.0}, "gap_between_the_cells_levels_at_Γ_eV": {"r²SCAN+rVV10": 0.81, "HSE06+D3(BJ)": 1.42}}, "landing_from_below": {"height_A": -3.24, "nearest_neighbours_A": {"S": [1.83]}, "moment_in_the_guest's_paw_sphere_muB": 0.26, "guest_bader_charge_e": -0.53, "largest_move_of_a_sheet_atom_A": 0.03, "cell_moment_muB": {"r²SCAN+rVV10": 1.0, "HSE06+D3(BJ)": 1.0, "rev-vdW-DF2": 1.0, "RPBE+D3(0)": 1.0}, "gap_between_the_cells_levels_at_Γ_eV": {"r²SCAN+rVV10": 0.83, "HSE06+D3(BJ)": 1.45}}, "top_of_the_path": {"height_A": -1.55, "nearest_neighbours_A": {"S": [2.23, 2.23, 2.24], "Mo": [2.31, 2.31, 2.42]}, "moment_in_the_guest's_paw_sphere_muB": 0.08, "guest_bader_charge_e": -0.73, "largest_move_of_a_sheet_atom_A": 0.47, "cell_moment_muB": {"r²SCAN+rVV10": 1.0, "HSE06+D3(BJ)": 1.0, "rev-vdW-DF2": 1.0, "RPBE+D3(0)": 1.0}, "gap_between_the_cells_levels_at_Γ_eV": {"r²SCAN+rVV10": 0.46, "HSE06+D3(BJ)": 0.96}, "energy_of_deforming_the_sheet_alone_eV": 1.98}, "path": {"about": "From above to below, in r²SCAN+rVV10 on the quicker settings and the coarser mesh. Energies count from the landing from above, and the images' include the smearing's entropy. Images are only roughly relaxed, on springs, and can lie a few per cent over a saddle. Of two humps in a hop that mirror each other only one was climbed.", "steps": [{"minimum_eV": 0.0, "height_A": 3.12, "nearest_neighbours_A": {"S": [1.79]}}, {"hop": "climbed", "top_eV": 2.73, "images_height_A": [3.12, 2.97, 2.69, 2.44, 1.95, 1.37, 0.96, 0.46, 0.01], "images_eV": [0.0, 0.11, 0.56, 0.95, 1.87, 2.73, 2.5, 2.05, 1.87], "images_cell_moment_muB": [1.0, 1.0, 1.0, 1.0, 1.0, 1.0, 1.0, 1.0, 1.0]}, {"minimum_eV": 1.87, "height_A": 0.01, "nearest_neighbours_A": {"Mo": [2.0, 2.0, 2.02]}}, {"hop": "climbed", "top_eV": 3.14, "images_height_A": [0.01, -0.39, -0.84, -1.55, -1.95, -2.4, -2.85, -3.07, -3.2, -3.37, -3.49, -3.42, -3.27], "images_eV": [1.87, 2.05, 2.56, 3.14, 2.72, 1.92, 0.64, 0.41, 0.11, 0.11, 0.19, 0.15, 0.09], "images_cell_moment_muB": [1.0, 1.0, 1.0, 1.0, 1.0, 1.0, 1.0, 1.0, 1.0, 1.0, 1.0, 1.0, 1.0], "its_dips_relaxed": [{"minimum_eV": 0.09, "height_A": -3.27, "nearest_neighbours_A": {"S": [1.8]}}]}, {"minimum_eV": 0.09, "height_A": -3.27, "nearest_neighbours_A": {"S": [1.8]}}, {"hop": "not climbed, as it looked far lower than the highest"}, {"minimum_eV": 0.01, "height_A": -3.24, "nearest_neighbours_A": {"S": [1.83]}}], "crosses_this_far_from_the_axis_A": 1.8, "higher_paths_tops_eV": [3.17]}, "structures": {"about": "Cartesian positions in Å, from r²SCAN+rVV10, of the guest and then of 24 of the sheet's atoms about its way.", "cell": [[14.29, 8.25, 0.0], [-14.29, 8.25, 0.0], [0.0, 0.0, 17.0]], "empty": ["Mo 3.16 -1.82 -0.02", "Mo 1.52 0.88 -0.07", "S 3.10 0.01 1.53", "S 3.17 0.01 -1.58", "Mo -1.52 0.88 -0.07", "O 0.00 0.00 1.02", "S 0.00 0.00 -1.73", "S -1.56 2.68 1.53", "S -1.60 2.74 -1.58", "Mo 0.00 3.65 -0.02", "S 1.56 2.68 1.53", "S 1.60 2.74 -1.58", "Mo -1.58 -4.57 0.00", "Mo -3.16 -1.82 -0.02", "S -1.55 -2.69 1.53", "S -1.58 -2.75 -1.58", "Mo 0.00 -1.76 -0.07", "S 1.55 -2.69 1.53", "S 1.58 -2.75 -1.58", "S -4.74 -2.73 1.56", "S -4.77 -2.75 -1.56", "Mo -4.74 0.92 0.00", "S -3.10 0.01 1.53", "S -3.17 0.01 -1.58"], "landing_from_above": ["F -2.26 -0.34 3.10", "Mo 3.16 -1.82 -0.03", "Mo 1.53 0.88 -0.08", "S 3.11 0.00 1.53", "S 3.18 0.01 -1.59", "Mo -1.51 0.88 -0.06", "O 0.01 0.00 1.01", "S 0.00 0.00 -1.73", "S -1.56 2.69 1.54", "S -1.60 2.74 -1.58", "Mo 0.00 3.65 -0.02", "S 1.56 2.68 1.53", "S 1.60 2.74 -1.58", "Mo -1.57 -4.57 0.00", "Mo -3.15 -1.82 0.00", "S -1.53 -2.71 1.53", "S -1.58 -2.75 -1.58", "Mo 0.00 -1.76 -0.08", "S 1.55 -2.69 1.53", "S 1.58 -2.75 -1.59", "S -4.74 -2.74 1.57", "S -4.76 -2.75 -1.54", "Mo -4.76 0.92 -0.01", "S -3.06 0.00 1.53", "S -3.17 0.01 -1.57"], "landing_from_below": ["F -2.57 -0.36 -3.26", "Mo 3.16 -1.82 -0.02", "Mo 1.53 0.88 -0.07", "S 3.10 0.01 1.53", "S 3.18 0.01 -1.58", "Mo -1.52 0.88 -0.09", "O 0.00 0.00 1.02", "S 0.02 0.00 -1.73", "S -1.56 2.68 1.52", "S -1.60 2.75 -1.59", "Mo 0.00 3.65 -0.03", "S 1.55 2.68 1.53", "S 1.60 2.74 -1.58", "Mo -1.57 -4.57 0.00", "Mo -3.15 -1.83 -0.04", "S -1.55 -2.69 1.53", "S -1.57 -2.77 -1.59", "Mo 0.00 -1.76 -0.08", "S 1.54 -2.69 1.53", "S 1.58 -2.76 -1.58", "S -4.74 -2.73 1.55", "S -4.77 -2.75 -1.57", "Mo -4.76 0.92 0.01", "S -3.10 0.00 1.52", "S -3.15 0.00 -1.57"], "top_of_the_path": ["F -1.56 -0.90 -1.70", "Mo 3.17 -1.82 -0.06", "Mo 1.63 0.94 -0.09", "S 3.11 -0.01 1.55", "S 3.28 0.05 -1.58", "Mo -1.52 0.96 -0.33", "O -0.02 -0.01 0.75", "S 0.38 0.22 -1.90", "S -1.54 2.59 1.42", "S -1.60 2.86 -1.71", "Mo 0.01 3.65 -0.06", "S 1.55 2.70 1.54", "S 1.68 2.81 -1.58", "Mo -1.58 -4.71 0.01", "Mo -3.23 -1.87 -0.24", "S -1.54 -2.66 1.30", "S -1.57 -3.12 -1.69", "Mo 0.08 -1.80 -0.33", "S 1.47 -2.63 1.42", "S 1.67 -2.81 -1.71", "S -4.67 -2.70 1.47", "S -4.86 -2.81 -1.67", "Mo -4.87 0.99 0.01", "S -3.07 -0.01 1.30", "S -3.49 0.20 -1.69"]}, "run_times": ["r²SCAN+rVV10 relaxations of the perfect sheet's unit in VASP, at eight lattice constants (3 atoms): 1,317 s on 8 vCPUs (AMD EPYC).", "r²SCAN+rVV10 relaxation in VASP, with any trials of other spin states, 13 runs (81 to 82 atoms): 361 to 6,133 s each on 32 vCPUs (AMD EPYC, Intel Xeon).", "a search for resting places and paths, by the learned potential PET-MAD-S 1.6 (82 atoms): 690 s on 8 vCPUs (Intel Xeon).", "r²SCAN+rVV10 relaxation of one image across its path, in VASP, 36 runs (82 atoms): 1,497 to 7,524 s each on 16 vCPUs (AMD EPYC, Intel Xeon).", "r²SCAN+rVV10 search for a saddle in VASP, with the guest's vibrations and any trials of other spin states there, 4 runs (82 atoms): 3,303 to 4,648 s each on 32 vCPUs (AMD EPYC, Intel Xeon).", "single points in VASP, with any trials of other spin states, by r²SCAN+rVV10, rev-vdW-DF2, RPBE+D3(0), 4 runs (81 to 82 atoms): 2,728 to 11,263 s each on 16 vCPUs (AMD EPYC, Intel Xeon).", "single points in VASP, with any trials of other spin states, by r²SCAN+rVV10, HSE06+D3(BJ), 4 runs (81 to 82 atoms): 3,277 to 5,568 s each on 32 vCPUs (AMD EPYC).", "single points in VASP, with any trials of other spin states, by r²SCAN+rVV10 (81 atoms): 785 s on 16 vCPUs (AMD EPYC).", "the guest's vibrations by finite differences, in r²SCAN+rVV10, in VASP (82 atoms): 4,369 s on 16 vCPUs (AMD EPYC).", "single points in VASP, with any trials of other spin states, by r²SCAN+rVV10, rev-vdW-DF2, RPBE+D3(0), 2 runs (1 to 2 atoms): 297 to 1,004 s each on 8 vCPUs (AMD EPYC, Intel Xeon).", "single points in VASP, with any trials of other spin states, by r²SCAN+rVV10, HSE06+D3(BJ), 2 runs (1 to 2 atoms): 240 to 512 s each on 8 vCPUs (AMD EPYC, Intel Xeon).", "single points in VASP, with any trials of other spin states, by r²SCAN+rVV10 (1 atoms): 207 s on 8 vCPUs (AMD EPYC).", "r²SCAN+rVV10 relaxation in VASP, with any trials of other spin states (2 atoms): 161 s on 8 vCPUs (Intel Xeon)."]}